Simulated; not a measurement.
{"formula": "Y3Pt5", "space_group": "Cmmm", "property": "plasma frequency and Fermi velocity", "method": {"name": "r²SCAN", "program": "The DFT code and BoltzTraP2 26.3.1", "known_error": "In our tests on 28 metals, its plasma frequencies missed the measured ones by 13% in the median and were mostly too high, most of all in the magnets Fe and FeSn, at 1.7 and 2.6 times the measured."}, "notes": ["BoltzTraP2 interpolated the bands from 584 irreducible k-points. The sums over the Fermi surface are at 300 K, without spin–orbit coupling. The plasma frequency is Drude's, unscreened. All electrons are taken to have one mean free path λ, which isn't calculated. Correlations that make electrons heavier are left out."], "structure": {"cell": {"a": 7.258, "b": 8.922, "c": 4.801}, "sites": [["Y", "2a", 0, 0, 0], ["Y", "4j", 0, 0.2946, 0.5], ["Pt", "2b", 0.5, 0, 0], ["Pt", "4e", 0.25, 0.25, 0], ["Pt", "4h", 0.2028, 0, 0.5]], "relaxed_in": "r²SCAN", "starting_structure": "a calculated one from the Alexandria database"}, "values": {"plasma_frequency_eV": 4.27, "rms_fermi_velocity_1e5_m_per_s": 6.6, "resistivity_times_mean_free_path_1e-16_ohm_m2": 18.7, "lowest_plasma_frequency_eV": 3.95, "highest_plasma_frequency_eV": 4.52, "resistivity_times_mean_free_path_along_best_axis_1e-16_ohm_m2": 16.4, "resistivity_times_mean_free_path_along_worst_axis_1e-16_ohm_m2": 21.0}, "ground_state": {"method": "r²SCAN", "program": "dft", "energy_above_hull_meV_per_atom": 107, "magnetic_order": "none"}, "notes_on_the_results": {"notes": ["The plasma frequency is 4.52 eV along c, 4.33 along b and 3.95 along a, with a root mean square of 4.27. On their own k-mesh, these sums have 0.31 states per eV and atom at the Fermi level.", "The resistivity times λ is 16.4 × 10⁻¹⁶ Ω m² along c, 19.4 along b and 21.0 along a, with a harmonic mean of 18.7.", "The remaining notes are on the crystal's structure and ground state.", "Another structure of this formula, one from Alexandria in space group Cmcm, lies 98 meV per atom below the crystal."]}, "run_times": {"this_property": ["r²SCAN single point with band energies (8 atoms, 288 k-points, bands at 92 k-points): 32 s on 4 vCPUs (Intel Xeon).", "r²SCAN single point with band energies, 4 runs (8 atoms, 288 k-points): from 11 s (bands at 225 k-points) to 22 s (bands at 320 k-points) on 16 vCPUs (Intel Xeon), summing to 68 s.", "BoltzTraP2, band interpolation and Boltzmann transport, 3 runs (8 atoms, 6 bands): from 4 s (92 irreducible k-points) to 5 s (584 irreducible k-points) on 4 vCPUs (AMD EPYC), summing to 13 s.", "Together these used 21 vCPU-minutes."]}}